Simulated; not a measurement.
{"formula": "Na2BaNp2O7", "space_group": "I4/mmm", "property": "magnetic ground state among collinear orders", "method": {"name": "r²SCAN+U (U = 1 eV on Np)", "program": "dft", "known_error": "Our tests don't give its error for the magnetic order of a compound of Np or Pu, and it can choose the wrong order, or give one to a crystal that really has none."}, "notes": ["The moments are spins alone, and a site's is that within a sphere whose radius is about 0.4 of its atom's shortest bond.", "A label such as O2 counts that element's sites, in the structure's order.", "The values with spin–orbit coupling rest on a further run, with no atom moved and the spins started along c. All the others leave it out. A small change in an actinide's spin doesn't show that the coupling matters little.", "The moments on neptunium are the spins alone, without the orbital moment, which opposes the spin and is usually as large or larger. The real moments on neptunium, and their order, may be quite different, or they may vanish.", "With spin–orbit coupling a gap in r²SCAN+U is usually too narrow, so it needn't be nearer the real one than the gap without."], "caution": "Some of these results are doubtful; see the notes after them.", "values": {"magnetic_order": "antiferromagnetic", "kind_of_order_is_decided_in_this_method": true, "net_moment_μB_per_formula_unit": 0.0, "site_moments_μB": {"Np": [1.75, -1.75], "O2": [0.09, -0.09], "O3": [0.04, -0.04]}, "with_spin_orbit": {"sizes_of_spin_moments_μB": {"Np": 1.64}}, "without_it_on_the_same_k_points": {"sizes_of_spin_moments_μB": {"Np": 1.75}}, "list_of_orders": [{"order": "the ground state's order (spins opposed in all of the Np–Np pairs at 4.31 Å, none at 4.37 Å and none at 6.28 Å)", "energy_meV_per_magnetic_atom": -10.6}, {"order": "spins opposed in all of the Np–Np pairs at 4.31 Å, none at 4.37 Å and all at 6.28 Å", "energy_meV_per_magnetic_atom": -10.2}, {"order": "spins opposed in all of the Np–Np pairs at 4.31 Å, half at 4.37 Å and half at 6.28 Å", "energy_meV_per_magnetic_atom": -8.5}, {"order": "spins opposed in all of the Np–Np pairs at 4.31 Å, half at 4.37 Å and none at 6.28 Å", "energy_meV_per_magnetic_atom": -8.2}, {"order": "spins opposed in all of the Np–Np pairs at 4.31 Å, all at 4.37 Å and half at 6.28 Å", "energy_meV_per_magnetic_atom": -6.7}, {"order": "parallel spins", "energy_meV_per_magnetic_atom": 0}]}, "structure": {"cell": {"a": 4.377, "c": 19.587}, "sites": [["Na", "4d", 0, 0.5, 0.25], ["Ba", "2a", 0, 0, 0], ["Np", "4e", 0, 0, 0.3902], ["O", "2b", 0, 0, 0.5], ["O", "4e", 0, 0, 0.2887], ["O", "8g", 0, 0.5, 0.1001]], "relaxed_in": "r²SCAN+U (U = 1 eV on Np)", "starting_structure": "a calculated one from the Alexandria database"}, "ground_state": {"method": "r²SCAN+U", "program": "dft", "energy_above_hull_meV_per_atom": 50}, "notes_on_the_results": {"notes": ["By their coarse meshes of k-points, the list's energies can be several meV off.", "Spins are opposed in all of the Np–Np pairs at 4.30 Å and in none at 4.38 Å. The spins form (001) layers 4.3 to 5.5 Å apart, two up and two down. The pairs that O bridges at over 140° are Np–O–Np at 4.30 Å (180°), all opposed; and Np–O–Np at 4.38 Å (170°), all parallel.", "This is the lowest state found from 13 collinear starts. The list's distances and energies, per Np, are from rougher runs with fewer k-points, on the structure relaxed from parallel spins. With the two compared states relaxed and with the full k-points, this state lies 10.5 meV per Np below parallel spins. The list leaves out further states, from −8.2 up.", "An order of the f orbitals strains the crystal by up to 0.4% and shifts atoms by up to 0.03 Å, which is averaged out in the structure that is given.", "The electrons with a U may settle in several states, and this is the lowest that a search found in this cell. The orbitals with a U have less symmetry than the starting structure, and the atoms were free to follow. A run that starts from free atoms' orbitals, with high parallel spins, ends instead in another insulating state. That lies 20 meV per atom above the lowest state that a search of the orbitals finds, with both on a starting guess that a learned potential had relaxed and DFT hadn't."]}}